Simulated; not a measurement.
{"formula": "BeBr2", "space_group": "Ibam", "property": "relaxed structure and ground state", "method": {"name": "RPBE", "program": "dft", "in_general": "The crystal is relaxed with density functional theory in a plane-wave PAW code, using RPBE, a GGA functional, with spin. DFT starts from a learned potential's guess (PET-MAD or PET-OMat) where that lies near the starting structure, and from the starting structure too where the guess goes far. A few collinear magnetic orders are tried wherever a moment survives, and the relaxation keeps the starting symmetry unless such an order lowers it. All this is at 0 K, for perfectly ordered crystals, without zero-point energy, spin–orbit coupling, a Hubbard U or long-range dispersion forces."}, "caution": "Some of these results are doubtful; see the notes after them.", "values": {"volume_Å3_per_atom": 42.47, "density_g_per_cm3": 2.2, "formation_energy_eV_per_atom": -1.063, "band_gap_eV": 5.17, "least_direct_gap_eV": 5.2, "magnetic_order": "none"}, "structure": {"cell": {"a": 7.052, "b": 12.778, "c": 5.655}, "sites": [["Be", "4a", 0, 0, 0.25], ["Br", "8j", 0.1713, 0.0945, 0]], "relaxed_in": "RPBE", "starting_structure": "a measured one from the Crystallography Open Database", "before_relaxation": {"space_group": "Ibam", "cell": {"a": 5.569, "b": 10.405, "c": 5.543}, "sites": [["Be", "4a", 0, 0, 0.25], ["Br", "8j", 0.2142, 0.115, 0]]}}, "measured": ["Measured at an unlisted temperature: a = 5.569 Å, b = 10.405 Å and c = 5.543 Å (Zhurnal Neorganicheskoi Khimii 45, 1619, 2000; COD 1526850). The relaxed volume is 58.6% larger. In the measured cell, the relaxed fractional coordinates put every atom within 0.32 Å of its measured place."], "notes_on_the_results": {"notes": ["Relaxed BeBr₂: space group Ibam, 6 atoms in the primitive cell, 42.47 Å³ per atom, 2.20 g/cm³", "Neighbours: Be has 4 Br at 2.22 Å [BeBr₄ tetrahedron, angles 101 to 114°]. Br has 2 Be at 2.22 Å (79° apart). The shortest Be–Be distance is 2.83 Å.", "The strongest bonds, judged by their lengths, form chains, and the shortest contact between those is Br–Br at 5.00 Å.", "DFT ends in this structure from a learned potential's guess, which lay near the starting structure.", "Formation energy: −1.063 eV per atom, from hcp Be (space group P6_3/mmc) and solid Br₂ (space group Cmce).", "Magnetism: no moments survive from a start with parallel spins.", "Band gap (RPBE): 5.17 eV, indirect, from the zone-boundary point k = (0.5, 0.5, 0) to Γ. The least direct gap is 5.20 eV, at Γ. Here k is in the reciprocal axes of the conventional cell."], "on_the_method": {"caveats": ["Its layers, chains or molecules are all but unbound in this functional, so its volume probably depends on where the relaxation stopped."]}}, "run_times": {"this_calculation": ["RPBE single point (6 atoms, 72 k-points, spin-polarised): 4 s on 4 vCPUs (AMD EPYC).", "RPBE relaxation, 3 runs (6 atoms): from 4 s (32 k-points, 2 steps) to 8 s (72 k-points, 10 steps) on 4 vCPUs (AMD EPYC), summing to 18 s.", "RPBE single point with band energies, 2 runs (6 atoms, 32 k-points): 4 s (bands at 11 k-points) and 6 s (bands at 63 k-points) on 4 vCPUs (AMD EPYC).", "Together these used 2.1 vCPU-minutes."]}}